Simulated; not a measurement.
{"formula": "Fe6Ge2P", "space_group": "P-62m", "property": "plasma frequency and Fermi velocity", "method": {"name": "r²SCAN", "program": "The DFT code and BoltzTraP2 26.3.1", "known_error": "In our tests on 28 metals, its plasma frequencies missed the measured ones by 13% in the median and were mostly too high, most of all in the magnets Fe and FeSn, at 1.7 and 2.6 times the measured."}, "notes": ["BoltzTraP2 interpolated the bands from 176 irreducible k-points. The sums over the Fermi surface are at 300 K, without spin–orbit coupling. The plasma frequency is Drude's, unscreened. All electrons are taken to have one mean free path λ, which isn't calculated. Correlations that make electrons heavier are left out.", "These are the figures of the magnetic order that is given, and can change much with that order.", "The remaining notes are on the crystal's structure and ground state.", "r²SCAN puts the magnetic metals Cr, Fe and Co too low in energy beside many of their compounds, so one that has been made can seem unstable, most of all where that element is among its competing phases.", "r²SCAN can give a metal moments that are too large, or that the real one lacks, and can choose the wrong order."], "values": {"plasma_frequency_eV": 3.58, "rms_fermi_velocity_1e5_m_per_s": 3.44, "resistivity_times_mean_free_path_1e-16_ohm_m2": 15.7, "lowest_plasma_frequency_eV": 3.43, "highest_plasma_frequency_eV": 3.86, "resistivity_times_mean_free_path_along_best_axis_1e-16_ohm_m2": 12.7, "resistivity_times_mean_free_path_along_worst_axis_1e-16_ohm_m2": 17.8, "spin_polarisation_of_current_percent": 41}, "structure": {"cell": {"a": 6.357, "c": 3.08}, "sites": [["Fe", "3f", 0.2516, 0, 0], ["Fe", "3g", 0.6124, 0, 0.5], ["Ge", "2c", "1/3", "2/3", 0], ["P", "1b", 0, 0, 0.5]], "relaxed_in": "r²SCAN", "starting_structure": "a guess, made by putting other elements into another crystal's structure, and relaxing or resizing it with learned potentials"}, "ground_state": {"method": "r²SCAN", "program": "dft", "energy_above_hull_meV_per_atom": 48, "magnetic_order": "ferromagnetic"}, "notes_on_the_results": {"notes": ["The plasma frequency is 3.43 eV in the ab plane and 3.86 along c, with a root mean square of 3.58.", "The resistivity times λ is 17.8 × 10⁻¹⁶ Ω m² in the ab plane and 12.7 along c, with a harmonic mean of 15.7.", "The mean plasma frequency is 3.01 eV for the majority spin and 1.94 eV for the minority spin, which add in squares. In these sums the two spins have 0.16 and 0.34 states per eV and atom, with root-mean-square velocities of 5.16 and 2.24 × 10⁵ m/s. With one relaxation time, the current's spin polarisation is 41%, in favour of the majority spin."]}, "run_times": {"this_property": ["r²SCAN single point with band energies, 3 runs (9 atoms, 1,024 k-points, spin-polarised): from 18 s (bands at 80 k-points) to 41 s (bands at 320 k-points) on 16 vCPUs (AMD EPYC), summing to 86 s.", "BoltzTraP2, band interpolation and Boltzmann transport, 2 runs (9 atoms): 11 s (12 bands, 176 irreducible k-points) and 13 s (11 bands, 80 irreducible k-points) on 4 vCPUs (AMD EPYC).", "Together these used 25 vCPU-minutes."]}}